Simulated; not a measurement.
{"formula": "SrCa2", "space_group": "P4/nmm", "property": "relaxed structure and formation energy", "method": {"name": "r²SCAN", "program": "dft", "known_error": "On alloys and other crystals with few anions or none in our tests, it missed measured formation enthalpies by 0.05 eV per atom and volumes by 1.5% on average. Its competing phases and elements may have used any of our builds. Put on one zero, their energies agreed within 0.13 meV per atom in nine of ten, but about one magnetic run in fifty ended in another state."}, "notes": ["A learned potential took the relaxation's first steps, and DFT finished it. No distortion of lower symmetry was looked for, except any that an order of spins or orbitals brings, so the crystal may be unstable against one.", "The hull is built from a list of measured and predicted phases of these elements, in the same method. Most of those were relaxed by a learned potential and then loosely by DFT, which in a few left the potential's cell as it was.", "The states at the Fermi level are averaged over about 0.1 eV.", "A label such as Ca1 counts that element's sites, in the structure's order.", "The formation energy is relative to fcc Sr (ferromagnetic in r²SCAN, unlike the real metal; the moments lower that metal by about 8 meV per Sr atom) and fcc Ca."], "caution": "Some of these results are doubtful; see the notes after them.", "values": {"formation_energy_eV_per_atom": 0.014, "energy_above_hull_meV_per_atom": 19, "cohesive_energy_eV_per_atom": 1.97, "band_gap_eV": 0.0, "states_at_fermi_level_per_eV_per_atom": 1.13, "unenhanced_sommerfeld_coefficient_mJ_per_K2_per_mol_of_atoms": 2.66, "density_g_per_cm3": 1.96, "volume_Å3_per_atom": 47.38, "magnetic_order": "ferromagnetic", "kind_of_order_is_decided_in_this_method": false, "net_moment_μB_per_formula_unit": 0.39, "dimensions_of_bonding": 3, "is_polar": false, "nearest_neighbours_Å": {"Ca–Ca": 3.89, "Sr–Sr": 4.08}, "neighbours": {"Sr": "8 Sr (4 at 4.08 and 4 at 4.35 Å) and 4 Ca at 4.13 Å [cuboctahedron]", "Ca1": "12 Ca (4 at 3.89, 4 at 3.91 and 4 at 4.08 Å) [cuboctahedron]", "Ca2": "8 Ca (4 at 3.91 and 4 at 4.08 Å) and 4 Sr at 4.13 Å [cuboctahedron]"}, "lowest_mixture_of_other_formulas": [{"formula": "Sr2Ca", "space_group": "P-3m1", "share_of_atoms": 0.5, "formation_energy_eV_per_atom": -0.01, "structure_is_from": "our own calculations"}, {"formula": "Ca", "share_of_atoms": 0.5}], "energy_above_that_mixture_meV_per_atom": 19}, "structure": {"origin_choice": 2, "cell": {"a": 4.085, "c": 17.039}, "sites": [["Sr", "2c", 0.25, 0.25, 0.0955], ["Ca", "2c", 0.25, 0.25, 0.4234], ["Ca", "2c", 0.25, 0.25, 0.7311]], "relaxed_in": "r²SCAN", "before_relaxation": {"source": "a calculated one from the Alexandria database", "space_group": "P4/nmm", "origin_choice": 2, "cell": {"a": 4.047, "c": 16.863}, "sites": [["Sr", "2c", 0.25, 0.25, 0.0947], ["Ca", "2c", 0.25, 0.25, 0.4229], ["Ca", "2c", 0.25, 0.25, 0.7322]]}}, "notes_on_the_results": {"notes": ["Another structure of this formula, one built by analogy in space group C2/m, lies 8 meV per atom above the crystal.", "The magnetic order is undecided, since a rougher run with opposed spins, which are slight within the atomic spheres, ended near or below parallel spins and wasn't followed up. DFT often gives a metal weak moments that the real one lacks, so this one's may not be real."]}, "run_times": {"relaxation_and_ground_state": ["The learned potential PET-MAD, first guess at the structure, which DFT may not use (6 atoms): 9 s on 4 vCPUs (AMD EPYC).", "r²SCAN single point, 10 runs: from 9 s (6 atoms, 128 k-points, light settings) to 22 s (6 atoms, 128 k-points, spin-polarised, light settings) on 4 vCPUs, summing to 2.3 min.", "r²SCAN relaxation, 2 runs (6 atoms, spin-polarised, 4 steps): 21 s (243 k-points) and 25 s (288 k-points) on 16 vCPUs (Intel Xeon).", "r²SCAN single point with band energies (6 atoms, 288 k-points, bands at 103 k-points, spin-polarised): 29 s on 16 vCPUs (Intel Xeon).", "Together these used 30 vCPU-minutes."]}}